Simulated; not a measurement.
{"formula": "BaMg3Sn3", "space_group": "P2_1/m", "property": "orbital make-up of the electronic states", "method": {"name": "r²SCAN, with Löwdin's projections of the states", "program": "our DFT code", "known_error": "In our tests on 61 crystals, our DFT code and VASP agreed within 0.05 eV on a centre and 1 point on a share nine times in ten, but another choice of orbitals often changes a share by 10 to 60% of itself, and typically moves a centre by 0.1 eV, or by 0.3 for an early metal's d and 0.7 for a metal's p."}, "notes": ["Our DFT code projects the states on free atoms' orbitals, made orthogonal by Löwdin's method, and our own script averages over energy, so counts and shares are approximate.", "A shell's centre is the mean energy of the middle 80% of its filled states, over all its element's atoms, and its marks are the means around their 10% and 90% points. Its count includes its share of the bonds, so a formally empty shell has one too.", "Energies are from the Fermi level, and states are counted down to −17 eV. A shell may have gaps between its marks, so its centre is a mean and needn't be a level. Weight in a distant band can pull a mark far out, and the centre too.", "Densities of states are of both spins, and are converged to about 5%, except beside narrow peaks and in dips. Those at the Fermi level are averaged over about 0.1 eV, so beside a steep edge they take in its tail.", "The rest of the states lies in shells that aren't named, such as most elements' outer s, or in no orbital, as between the atoms. Most metals' empty p shells aren't projected on, so their neighbours' counts and shares take in part of that weight.", "The empty d shell of Ba is projected on for the shares, and not for the counts.", "The d shell of Ba is wide enough to take in part of the neighbours' states, so its weight at the Fermi level can be too high.", "These states are calculated without spin–orbit coupling, which would split Ba 5p and Sn 5p.", "The remaining notes are on the crystal's structure and ground state.", "r²SCAN puts grey tin, the reference for Sn, about 0.1 eV per atom too far below white tin, the metal (against the real difference in Mehl et al., arXiv:2010.07168). So a metal's formation energy can be about 0.1 eV too high for each Sn atom, as our fit to measured intermetallics also finds, with a wide scatter. That changes its energy above the hull only where elemental Sn is a competing phase."], "values": {"filled_shells": {"Ba 5p": {"electrons_per_atom": 6.0, "centre_eV": -13.94, "lower_mark_eV": -14.0, "upper_mark_eV": -13.9}, "Sn 5s": {"electrons_per_atom": 1.7, "centre_eV": -7.1, "lower_mark_eV": -8.9, "upper_mark_eV": -3.3}, "Sn 5p": {"electrons_per_atom": 3.8, "centre_eV": -2.02, "lower_mark_eV": -4.8, "upper_mark_eV": -0.5}}, "states_at_the_fermi_level_per_eV_per_atom": 0.19, "mean_states_per_eV_per_atom_in_ranges_from_the_fermi_level": {"−1.5 to 0 eV": 0.55, "−0.3 to 0 eV": 0.27, "0 to 0.3 eV": 0.22, "0 to 1.5 eV": 0.29}, "shares_at_the_fermi_level_percent": {"Sn 5p": 69, "Ba 5d": 13, "Sn 5s": 6, "the rest": 12}, "states_at_the_fermi_level_per_eV_per_atom_of_its_element": {"Ba 5d": 0.17, "Sn 5s": 0.026, "Sn 5p": 0.3}}, "structure": {"cell": {"a": 7.891, "b": 4.983, "c": 10.654, "beta": 94.5}, "sites": [["Ba", "2e", 0.0688, 0.25, 0.2011], ["Mg", "2e", 0.2235, 0.25, 0.6383], ["Mg", "2e", 0.5246, 0.25, 0.4066], ["Mg", "2e", 0.6228, 0.25, 0.9918], ["Sn", "2e", 0.2509, 0.25, 0.9045], ["Sn", "2e", 0.5907, 0.25, 0.7107], ["Sn", "2e", 0.8805, 0.25, 0.5237]], "relaxed_in": "r²SCAN", "starting_structure": "a calculated one from the Alexandria database"}, "ground_state": {"method": "r²SCAN", "program": "our DFT code", "energy_above_hull_meV_per_atom": 103, "magnetic_order": "none"}, "notes_on_the_results": {"notes": ["Within 1.5 eV of the Fermi level the density of states, per eV and atom and averaged over about 0.1 eV, is highest (0.72) at −1.35 eV. Within 1.5 eV of the Fermi level it is lowest (0.17) at +0.05 eV."]}, "run_times": {"this_property": ["Our DFT code, r²SCAN single point with density of states, 2 runs (14 atoms, 140 k-points, 819-point k-mesh for the density of states): 59 to 81 s each on 16 vCPUs (AMD EPYC).", "Of these, the runs added for the analysis of the shells (methods run: r²SCAN) used 22 vCPU-minutes.", "Of these, the runs added for the analysis of the Fermi level (methods run: r²SCAN) used 16 vCPU-minutes.", "A calculation may also rest on runs that weren't added for it."]}}